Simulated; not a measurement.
{"formula": "Sc4CuC2", "space_group": "Cmcm", "property": "Bader charges", "method": {"name": "r²SCAN, with Bader's analysis of the density", "program": "our DFT code", "known_error": "In our tests on over 100 crystals, our DFT code's and VASP's mean charges of an element differed by 0.01 e in the median, and by about 0.3 e at most, in perchlorates, where our DFT code's match a calculation with all the electrons."}, "notes": ["Sites are numbered by element in the order of the structure's list, and are given only where an element's atoms differ by 0.05 e or more.", "A Bader charge is not an oxidation state: in a salt it's usually smaller, and in an alloy it also counts how the atoms share the space.", "Our own script averages the atoms' charges, and gives any maximum of the density on a bond between two like atoms of a non-metal or metalloid to those atoms.", "Electrons between the atoms, as in an electride, count as an atom's unless the density has a maximum there.", "The remaining notes are on the crystal's structure and ground state.", "r²SCAN can give a metal moments that are too large, or that the real one lacks, and can choose the wrong order."], "structure": {"cell": {"a": 3.401, "b": 11.108, "c": 11.903}, "sites": [["Sc", "4a", 0, 0, 0], ["Sc", "4c", 0, 0.4336, 0.25], ["Sc", "8f", 0, 0.2627, 0.6034], ["Cu", "4c", 0, 0.1183, 0.25], ["C", "8f", 0, 0.3653, 0.0639]], "relaxed_in": "r²SCAN", "starting_structure": "a calculated one from the Alexandria database"}, "values": {"mean_charges_e": {"Sc": 1.57, "Cu": -1.76, "C": -2.25}, "charges_of_unlike_sites_e": {"Sc1": 1.72, "Sc2": 1.42, "Sc3": 1.57}, "mean_basin_volumes_Å3": {"Sc": 11.6, "Cu": 28.1, "C": 18.9}}, "ground_state": {"method": "r²SCAN", "program": "our DFT code", "energy_above_hull_meV_per_atom": 99, "magnetic_order": "antiferromagnetic"}, "run_times": {"this_property": ["Our DFT code, r²SCAN single point with Bader charges (28 atoms, 240 k-points, spin-polarised): 5.8 min on 16 vCPUs (Intel Xeon)."]}}